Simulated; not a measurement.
{"step": "Rh(acac)(cod)* → Rh(CH3C(O)CHC(CH2)O)(cod)* + H*", "covered_by": "NH*, 14 in the cell, or 7.9 a nm²", "abbreviations": {"acac": "acetylacetonate, C5H7O2", "cod": "1,5-cyclooctadiene, C8H12"}, "face": "Rh(211)", "about": "Part of a network of reactions for the thermal atomic layer deposition of Rh on itself. The slab was cut from the crystal at rev-vdW-DF2's lattice (a = 3.811 Å), and is 8.4 Å thick, with its lowest 50% of atoms held. It has (111) terraces three atoms wide, between (100) steps. In rev-vdW-DF2's tests of this slab with Cl, CO and an adatom, a finer k-mesh than the energies' moved an energy of adsorption by up to 0.02 eV (1.3%), a wider cell (where the site was the same) by 0.006 eV (0.4%), and more held layers by 0.03 eV (1.7%), where the percentages are of those energies' mean size. The clean slab has no moment in rev-vdW-DF2, but r²SCAN+rVV10 has a magnetic state that is 2 meV an atom lower, which isn't used.", "method": "Plane-wave PAW DFT in our DFT code. rev-vdW-DF2 made the structures and vibrations, from starts that learned potentials proposed, and r²SCAN+rVV10, optB88-vdW and RPBE are single points on those structures. optB88-vdW is close kin to rev-vdW-DF2, so their agreement shows little. RPBE has no dispersion, so it binds large fragments too weakly, to the slab and to each other. A star marks what is adsorbed. Energies are electronic, with no zero-point energy unless they say so. PET-MAD ran with D3 dispersion. The slab is Rh120, with its lowest 60 atoms held, in a cell of 1.78 nm² by 30 Å, with a dipole correction. Its k-mesh is 2×2 shifted for structures and 2×2 shifted for energies, which are extrapolated from a Gaussian smearing of 0.2 eV. Each energy had a search for lower electronic states. rev-vdW-DF2's also tested for a magnet, and the other methods have spin only where it found one. In a bond or a structure the slab's atoms are marked (s) and the layer's (l), and z is from the slab's highest atom under the layer alone. Atoms count as bonded within 1.22 times the sum of their covalent radii plus 0.1 Å, and hollows of different stacking aren't told apart. Wavenumbers are with the slab held still, so by the reduced mass the stretch of a bond to one of its atoms is too low, by up to about half where that atom is much the lighter. The layer is held still too, so the stretch of a heavy atom's bond to one of its light atoms can be several times too low. The layer's copies are spectators, and whatever the equation names is added to them. Every structure has that same count, which stay whole on the slab but are arranged anew, and its energy is taken against the layer alone, as its own search arranged it, which needn't be the lowest way. What is added can squeeze the spectators into the rest of a small cell, which can cost more than on a wide face at this coverage. Only a metal atom that is added, bare or in a complex, may bond to spectators, and not if one of its ligands is their like. Any other bond to one counts as another species, and so as another step. Whether such a layer would form, or last at a process's temperature, isn't tested here. Each reactant and product is at its lowest found, in a cell of its own with the whole layer. But Rh(acac)(cod)* was sought by landing the free molecule, so a lower form may lie behind a barrier. A path may pass through such a form, and the values still count from the given one.", "the_layer_alone_in_rev-vdW-DF2": {"copies_by_their_bonds": {"N to 3 Rh": 10, "N to 4 Rh": 4}}, "search": "The learned potential PET-MAD began 18 scans and 40 guesses with the bonds half made, tried tops in 64 further arrangements of the spectators, and refined the lowest. A further search put DFT's top on the clean face among the spectators. DFT tried only the lowest few paths, and a lower one may exist. Moves between sites, of the spectators too, are taken to be faster than the step.", "known_errors": ["Against 15 barriers of small molecules on Ru, Rh, Ir and NiAl, derived from measurements (three are those of functionals that match molecular beams, one of them RPBE), the mean absolute error was 0.41 eV (46% of the mean size) in rev-vdW-DF2, 0.50 (55%) in r²SCAN+rVV10, 0.35 (39%) in optB88-vdW and 0.16 (18%) in RPBE. On average rev-vdW-DF2 put the 7 from the gas 0.56 eV (77%) too low, the 5 splittings on the surface 0.29 eV (31%) too low and the 3 recombinations 0.28 eV (22%) too high. In rev-vdW-DF2, 29 differences between them of over 0.2 eV (0.87 on average) were 58% off, and 86% had the right sign. So rev-vdW-DF2 missed our pass mark (0.2 eV and 25%, with differences under 50% off and 85% right in sign). RPBE met it. Trends between faces are barely tested. No measured case had a halogen, a precursor or a large ligand, or was on Mo or a silicide.", "In all 26 whole reactions that were checked against tabulated enthalpies (of metal halides, carbonyls and RuO₄), all four methods put the way from the gaseous precursor to the film too far uphill, by a mean 1.6 to 1.9 eV a molecule (47% to 57% of the mean size). Their spread doesn't show this error, and how it's shared among the steps is unknown.", "That check is of clean faces. Among spectators only two values were checked, water's binding among O on Ru and CO's barrier to burning among O on Rh (with 0.44 of a layer, against the measured 0.5), and the mean absolute error was 0.18 eV (20% of the mean size) in rev-vdW-DF2, 0.33 (37%) in r²SCAN+rVV10, 0.18 (21%) in optB88-vdW and 0.27 (30%) in RPBE. These are too few for a pass.", "A lower arrangement may exist. A fragment that is no step's reactant has seldom had such a start.", "Of 161 random states and tops on covered faces, a search twice as long from another seed found one lower by over 0.1 eV for 29 (18%), by 1.12 eV at most, and only a higher one for 25. It found one for 1 of the 2 that had none.", "In 14 random cases with no spin in the narrower cells, VASP's r²SCAN+rVV10 gave the saddles' heights over their two ends within 0.008 eV of this program's on average (1.0% of their mean size), and 0.04 eV at worst."], "outcome": "The top is a saddle that was converged on DFT's forces, with a negative curvature along its mode. DFT relaxations from its two sides gave the structures before and after it. Those could stop at 0.05 eV/Å, so either may be a shelf and no true minimum.", "top_above_the_reactants_eV": {"covered": {"rev-vdW-DF2": 1.16, "r²SCAN+rVV10": 1.11, "optB88-vdW": 1.2, "RPBE": 1.37, "range": "0.26 eV, 21% of their mean size (0.09 eV without RPBE)"}, "clean": {"rev-vdW-DF2": 0.39, "r²SCAN+rVV10": 0.38, "optB88-vdW": 0.5, "RPBE": 0.58}}, "top_above_the_free_molecule_eV": {"covered": {"rev-vdW-DF2": -0.18, "r²SCAN+rVV10": -0.52, "optB88-vdW": -0.44, "RPBE": 1.84, "range": "2.36 eV, 317% of their mean size (0.34 eV without RPBE)", "signs": "differ, but only by RPBE's"}, "clean": {"rev-vdW-DF2": -3.12, "r²SCAN+rVV10": -3.87, "optB88-vdW": -2.96, "RPBE": 0.42}}, "rise_of_the_top_from_the_clean_face_eV": {"rev-vdW-DF2": 2.94, "r²SCAN+rVV10": 3.36, "optB88-vdW": 2.52, "RPBE": 1.42, "range": "1.94 eV, 76% of their mean size (0.84 eV without RPBE)", "signs": "agree"}, "rates": {"about": "By transition-state theory, at kT/h over the highest in free energy of the top and the two sides, with no tunnelling, diffusion or count of equivalent paths. Where two fragments meet, a constant is per site, and is to be multiplied by both coverages. The adsorbate's atoms vibrate harmonically on a rigid slab, with imaginary modes and those under 50 cm⁻¹ raised to that, which understates the entropy of what is loosely bound. They leave out the layer's own vibrations and the entropy of its arrangements. The products apart have no energy here, so no rise to them is counted.", "°C": [200, 300, 400], "forward": {"rev-vdW-DF2_zero_point_change_to_the_top_eV": -0.12, "rev-vdW-DF2_prefactor_over_the_top_at_300_°C_per_s": "7.0e+11", "log10_rate_constant_per_s": {"rev-vdW-DF2": [0.7, 2.7, 4.1], "r²SCAN+rVV10": [1.3, 3.1, 4.4], "optB88-vdW": [0.3, 2.4, 3.8], "RPBE": [-1.5, 0.8, 2.5], "range": [2.8, 2.3, 1.9], "range_without_RPBE": [1.0, 0.7, 0.6]}}, "from_the_gas": {"about": "Of an ideal gas that is trapped at every collision, and then either leaves or takes this step, on 15 sites a nm². It assumes a free way to where the path begins, which may be a ready hole in the layer, so the real chance may be orders of magnitude lower.", "collisions_per_site_and_s_at_10_Pa": [4600.0, 4200.0, 3800.0], "log10_chance_per_collision_if_the_way_in_is_free": {"rev-vdW-DF2": [-4.0, -4.4, -4.6], "r²SCAN+rVV10": [-0.5, -1.4, -2.1], "optB88-vdW": [-1.2, -2.1, -2.6], "RPBE": [-25.5, -22.1, -19.7], "range": [25.0, 20.7, 17.6], "range_without_RPBE": [3.5, 3.0, 2.5]}}}, "in_rev-vdW-DF2": {"apart": {"Rh(acac)(cod)*": "it lies clear of the slab"}, "along_the_path": {"before": {"eV_against_the_top_on_the_structures_mesh": -1.02, "parting_C11–H13_Å": 1.11, "bonded": "no bond to the slab"}, "top": {"eV_against_the_top_on_the_structures_mesh": 0.0, "parting_C11–H13_Å": 1.52, "bonded": "C to 1 Rh; H to 1 Rh"}, "after": {"eV_against_the_top_on_the_structures_mesh": -0.77, "parting_C11–H13_Å": 2.93, "bonded": "C to 1 Rh; H to 3 Rh"}}, "at_the_top": {"bonds_to_the_slab_Å": {"C11–Rh(s)": [2.31], "H13–Rh(s)": [1.61]}, "own_bonds_Å": {"C2–C6": 1.51, "Rh1–O7": 2.04, "C6–O7": 1.29, "C6–C8": 1.4, "C8–C10": 1.42, "C10–C11": 1.47, "Rh1–O15": 2.05, "C10–O15": 1.3, "Rh1–C16": 2.11, "Rh1–C18": 2.13, "C16–C18": 1.41, "C18–C20": 1.52, "C20–C23": 1.54, "Rh1–C26": 2.11, "C23–C26": 1.52, "Rh1–C28": 2.12, "C26–C28": 1.41, "C28–C30": 1.52, "C16–C33": 1.51, "C30–C33": 1.54}, "bader_charge_e": -0.18, "bader_charges_e": {"Rh1": 0.67, "C2": 0.01, "C6": 0.74, "O7": -1.1, "C8": -0.07, "C10": 0.73, "C11": -0.1, "O15": -1.11, "C16": -0.07, "C18": -0.08, "C20": 0.04, "C23": 0.04, "C26": -0.08, "C28": -0.08, "C30": 0.05, "C33": 0.06}, "work_function_eV": {"the_layer_alone": 3.48, "with_it": 3.5}, "wavenumbers_cm-1": "871i 28 40 51 55 60 75 85 123 129 157 170 179 198 207 211 253 277 282 292 334 348 384 393 416 440 472 482 508 514 573 582 600 666 679 692 726 765 775 793 809 811 834 859 870 881 932 944 947 962 970 986 997 1002 1011 1061 1062 1069 1107 1142 1160 1169 1171 1204 1212 1226 1252 1283 1288 1312 1316 1334 1349 1358 1378 1398 1409 1423 1426 1431 1439 1461 1465 1473 1485 1492 1913 2881 2899 2914 2917 2923 2951 2953 2957 2961 2979 2987 2989 2994 3024 3026 3031 3041 3073", "to_the_nearest_spectators_Å": ["O15–H(l) 1.99", "H27–H(l) 2.00", "H9–H(l) 2.08"], "structure_Å": "Rh1 0.00 0.00 3.93; C2 4.25 -0.36 3.19; H3 4.45 -1.00 4.06; H4 5.06 0.37 3.07; H5 4.22 -1.01 2.30; C6 2.89 0.29 3.34; O7 1.97 -0.50 3.78; C8 2.73 1.62 2.94; H9 3.62 2.15 2.60; C10 1.53 2.37 2.96; C11 1.52 3.76 2.46; H12 0.91 4.39 3.12; H13 0.48 4.27 1.47; H14 2.51 4.20 2.33; O15 0.39 1.94 3.39; C16 -1.82 0.69 4.75; H17 -1.71 1.77 4.86; C18 -2.07 0.20 3.45; H19 -2.14 0.96 2.66; C20 -2.75 -1.12 3.15; H21 -3.35 -1.03 2.23; H22 -3.46 -1.37 3.95; C23 -1.72 -2.26 2.95; H24 -2.19 -3.24 3.18; H25 -1.45 -2.29 1.88; C26 -0.46 -2.06 3.76; H27 0.45 -2.53 3.37; C28 -0.42 -1.70 5.13; H29 0.51 -1.91 5.67; C30 -1.66 -1.53 5.99; H31 -1.45 -1.87 7.01; H32 -2.47 -2.17 5.61; C33 -2.12 -0.05 6.03; H34 -1.59 0.46 6.85; H35 -3.20 0.01 6.28; Rh(s) 1.05 3.43 0.22; H(l) -0.39 1.67 1.57; H(l) 0.64 -3.60 1.69; H(l) 4.20 1.13 0.89"}}, "notes": ["Rh(acac)(cod)* is bound differently on the clean face (Rh to 5 Rh; C to 1 Rh (×4); O to 1 Rh (×2); H to 1 Rh), so the two faces' values are of unlike states.", "The two faces' tops are bound in unlike ways, so their difference includes a change of path.", "In RPBE the reactant lies above the free molecule at this structure, so barriers and rates from that state mean little there."], "doubts": ["The barrier to getting through the layer from the gas has no estimate here, and may be what limits this step."], "run_times": ["a search for a fragment's layers with the learned potential PET-MAD (200 atoms): 6,459 s on 16 vCPUs (Intel Xeon).", "anneals by molecular dynamics, and relaxations with a learned potential, and not DFT (148 atoms): 104 s on one shared H100.", "relaxations with a learned potential, and not DFT (148 atoms): 1 s on one shared H100.", "rev-vdW-DF2 relaxation of a slab in our DFT code, 4 runs (148 atoms): 178 to 219 s each on 16 vCPUs (AMD EPYC).", "rev-vdW-DF2 single point on a slab in our DFT code, with a search for lower electronic states, 4 runs (148 to 183 atoms): 140 to 2,606 s each on 16 vCPUs (AMD EPYC, Intel Xeon).", "a search for a fragment's poses with the learned potential PET-MAD (155 atoms): 2,779 s on 16 vCPUs (AMD EPYC).", "a search for a step's saddles with the learned potential PET-MAD, 3 runs (155 to 183 atoms): 1,070 to 2,950 s each on 16 vCPUs (Intel Xeon).", "a search for a fragment's poses among spectators with the learned potential PET-MAD (183 atoms): 4,771 s on 16 vCPUs (Intel Xeon).", "rev-vdW-DF2 search for a saddle and its ends in our DFT code, with the learned potential PET-MAD choosing the steps (183 atoms): 7,452 s on 16 vCPUs (Intel Xeon).", "r²SCAN+rVV10 single point on a slab in our DFT code, with a search for lower electronic states, 2 runs (148 to 183 atoms): 452 to 606 s each on 16 vCPUs (AMD EPYC, Intel Xeon).", "optB88-vdW single point on a slab in our DFT code, with a search for lower electronic states, 2 runs (148 to 183 atoms): 209 to 319 s each on 16 vCPUs (Intel Xeon).", "RPBE single point on a slab in our DFT code, with a search for lower electronic states, 2 runs (148 to 183 atoms): 105 to 284 s each on 16 vCPUs (AMD EPYC, Intel Xeon).", "rev-vdW-DF2 force constants of an adsorbate by finite differences in our DFT code, 6 runs (183 atoms): 2,274 to 7,966 s each on 16 vCPUs (AMD EPYC, Intel Xeon)."]}